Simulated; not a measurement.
{"series": "Capture at the levels of Rh_i in wurtzite GaN", "what_changes": "the charge", "about": "These values are gathered from the members' own records, and the series may have further members that aren't given here. A pair of members is compared in the methods that have both. The methods disagree on it if two put it in opposite orders, each by more than any stated margin, and it's otherwise too close to tell if one is within that margin. Signs are counted likewise. A percentage is null where the mean size is within the margin. Agreement between methods doesn't show that they're right.", "quantities": [{"quantity": "the level above the valence band, in eV", "methods_and_checks": ["DFT, in supercells of 120 to 224 sites, with the screened hybrid HSE06, r²SCAN with 1/ε∞ of exact exchange (DD-r²SCAN), the middle-range hybrid HISS and plain r²SCAN. Each has its own band edges and its own curves, along the line between the two charges' minima. A small v is a vacancy. HSE06's levels passed their lab check, missing 55 measured ones, mostly in Si, Ge and GaN, by 0.13 eV on average (10% of the gap), while HISS's and r²SCAN's failed it. HSE06's differences within a host missed by 0.14 eV, nearly their own mean size, its only three in oxides were about 0.4 eV too shallow, and no gate oxide or silicon nitride was checked."], "members": [{"member": "(+3/+2)", "HSE06": 0.97, "DD-r²SCAN": 1.1, "HISS": 1.17}, {"member": "(+2/+1)", "HSE06": 1.48, "DD-r²SCAN": 1.56, "HISS": 1.73, "r²SCAN": 0.97}, {"member": "(+1/0)", "note": "Its own record has further notes.", "HSE06": 1.98, "DD-r²SCAN": 2.29, "HISS": 2.52}, {"member": "(0/-1)", "note": "Its own record has further notes.", "HSE06": 2.53, "DD-r²SCAN": 2.77, "r²SCAN": 1.96}]}, {"quantity": "the mean of the two charges' relaxation energies, in eV", "methods_and_checks": ["DFT, in supercells of 120 to 224 sites, with the screened hybrid HSE06, r²SCAN with 1/ε∞ of exact exchange (DD-r²SCAN), the middle-range hybrid HISS and plain r²SCAN. Each has its own band edges and its own curves, along the line between the two charges' minima. A small v is a vacancy. These missed their lab check: 20 in HSE06, mostly in GaN, were too large by 0.17 eV on average (53% of their mean), as an offset and not a factor, though changes within a host were good to 28%."], "members": [{"member": "(+3/+2)", "HSE06": 0.83, "DD-r²SCAN": 0.83, "HISS": 0.9, "r²SCAN": 0.73}, {"member": "(+2/+1)", "HSE06": 0.84, "DD-r²SCAN": 0.84, "HISS": 0.92, "r²SCAN": 0.75}, {"member": "(+1/0)", "note": "Its own record has further notes. DD-r²SCAN's rests on an extended curve.", "HSE06": 1.31, "DD-r²SCAN": 1.41, "HISS": 1.45}, {"member": "(0/-1)", "note": "Its own record has further notes.", "HSE06": 0.56, "DD-r²SCAN": 0.58, "r²SCAN": 0.52}], "agreement": {"margin": 0.03, "all methods": {"on_each_member's_sign": {"agree": 4, "disagree": 0}, "on_each_pair's_order": {"agree": 5, "disagree": 0}}, "DD-r²SCAN against HSE06": {"on_each_member's_sign": {"agree": 4, "disagree": 0}, "on_each_pair's_order": {"agree": 5, "disagree": 0}, "mean_difference": 0.03, "mean_absolute_difference_as_percent_of_the_mean_size": 3.4, "mean_absolute_difference_in_changes_between_members_as_percent_of_their_mean_size": 14.2}, "HISS against HSE06": {"on_each_member's_sign": {"disagree": 0}, "on_each_pair's_order": {"disagree": 0}, "mean_difference": 0.0967, "mean_absolute_difference_as_percent_of_the_mean_size": 9.7, "mean_absolute_difference_in_changes_between_members_as_percent_of_their_mean_size": 14.6}, "r²SCAN against HSE06": {"on_each_member's_sign": {"disagree": 0}, "on_each_pair's_order": {"disagree": 0}, "mean_difference": -0.0767, "mean_absolute_difference_as_percent_of_the_mean_size": 10.3, "mean_absolute_difference_in_changes_between_members_as_percent_of_their_mean_size": 21.4}}}, {"quantity": "the classical barrier to capturing an electron, in eV, where the level is in the gap and the curves give one under 2.5", "methods_and_checks": ["DFT, in supercells of 120 to 224 sites, with the screened hybrid HSE06, r²SCAN with 1/ε∞ of exact exchange (DD-r²SCAN), the middle-range hybrid HISS and plain r²SCAN. Each has its own band edges and its own curves, along the line between the two charges' minima. A small v is a vacancy. These missed their lab check: half of 16 in HSE06 were 0.12 to 2.3 eV where the measured activation energy is under 0.09, so a high one doesn't show that the real capture is slow."], "members": [{"member": "(+3/+2)", "note": "HSE06's, DD-r²SCAN's, HISS's and r²SCAN's rest on an extended curve."}, {"member": "(+2/+1)", "note": "HSE06's rests on an extended curve."}, {"member": "(+1/0)", "note": "Its own record has further notes.", "HISS": 0.08}, {"member": "(0/-1)", "note": "Its own record has further notes.", "HSE06": 0.01, "DD-r²SCAN": 0.06, "r²SCAN": 0.01}]}, {"quantity": "the classical barrier to capturing a hole, in eV, where the level is in the gap and the curves give one under 2.5", "methods_and_checks": ["DFT, in supercells of 120 to 224 sites, with the screened hybrid HSE06, r²SCAN with 1/ε∞ of exact exchange (DD-r²SCAN), the middle-range hybrid HISS and plain r²SCAN. Each has its own band edges and its own curves, along the line between the two charges' minima. A small v is a vacancy. These missed their lab check: half of 16 in HSE06 were 0.12 to 2.3 eV where the measured activation energy is under 0.09, so a high one doesn't show that the real capture is slow."], "members": [{"member": "(+3/+2)", "HSE06": 0.01, "DD-r²SCAN": 0.03, "HISS": 0.03, "r²SCAN": 0.01}, {"member": "(+2/+1)", "note": "HSE06's, DD-r²SCAN's, HISS's and r²SCAN's rest on an extended curve.", "r²SCAN": 0.03}, {"member": "(+1/0)", "note": "Its own record has further notes. HSE06's, DD-r²SCAN's and HISS's rest on an extended curve."}, {"member": "(0/-1)", "note": "Its own record has further notes. HSE06's, DD-r²SCAN's and r²SCAN's rest on an extended curve."}]}]}